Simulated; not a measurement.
{"formula": "Pr3Mn2Sb3O14", "space_group": "R-3m", "property": "electronic permittivity and Born charges", "method": {"name": "HSE06 perturbation theory, with the ions held, on the structure from r²SCAN+U (U = 1.7 eV on Mn), in its magnetic order", "program": "our DFT code", "known_error": "In our tests of HSE06 on 15 magnetic insulators, beside four in which it gave no value or didn't finish, the electronic permittivity was typically 6% from the measured one, and no crystal's mean error was much over 10%, except in two compounds of Eu, whose values were 20 and 51% too high, but no tested crystal had 4f in the core."}, "notes": ["The indices and the reflectance, at normal incidence, hold well below the gap and above the vibrations, and the polarisability is by Clausius and Mossotti's relation. A single permittivity is a mean over directions, and the single index and the reflectance follow from the mean electronic permittivity. The principal indices are listed lowest first, and the birefringence is their spread.", "Tensors have x along a and y in the plane of a and b, and a Born tensor is that of the atom at its site's listed position, with a row for each direction of the field. An element's sites are numbered in the structure's order.", "The values leave out spin–orbit coupling.", "The remaining notes are on the crystal's structure and ground state.", "Pr is calculated as trivalent, with its 4f electrons held in the core, so their moment and levels are left out. Its PAW file is pslibrary's, regenerated with an added f projector that was set by agreement with VASP.", "Pr's filled 4f level can really lie above the anions' bands, and narrow the gap greatly.", "In our tests on oxides of divalent Mn or Ni, the gap in r²SCAN with a U was mostly too narrow, by up to 1.8 eV.", "The ground state's values with spin–orbit coupling are our DFT code's without it, plus the changes that VASP finds in r²SCAN+U, since our DFT code can't add it with our PAW files that hold 4f electrons in the core.", "r²SCAN+U can choose the wrong magnetic order, or give one to a crystal that really has none."], "caution": "Some of these results are doubtful; see the notes after them.", "values": {"electronic_permittivity": 3.96, "refractive_index": 1.99, "principal_refractive_indices": [1.989, 1.989, 1.994], "birefringence": 0.004, "reflectance_below_the_gap": 0.11, "electronic_polarisability_Å3_per_formula_unit": 34.5, "electronic_permittivity_tensor": [[3.96, 0, 0], [0, 3.96, 0], [0, 0, 3.97]], "born_charges_e": [{"site": "Pr", "mean": 4.04, "tensor": [[3.75, 0, 0], [0, 4.33, 0.02], [0, 0.2, 4.03]]}, {"site": "Mn1", "mean": 2.5, "tensor": [[2.35, 0, 0], [0, 2.35, 0], [0, 0, 2.81]]}, {"site": "Mn2", "mean": 2.53, "tensor": [[2.66, 0, 0], [0, 2.66, 0], [0, 0, 2.26]]}, {"site": "Sb", "mean": 4.93, "tensor": [[5.07, 0, 0], [0, 5.12, 0.79], [0, 0.28, 4.59]]}, {"site": "O1", "mean": -2.53, "tensor": [[-2.56, 0, 0], [0, -2.56, 0], [0, 0, -2.47]]}, {"site": "O2", "mean": -2.28, "tensor": [[-2.13, -0.62, -0.13], [-0.62, -2.85, 0.08], [-0.11, 0.07, -1.85]]}, {"site": "O3", "mean": -2.2, "tensor": [[-2.06, 0, -0.04], [0, -2.06, 0.02], [-0.06, 0.04, -2.48]]}]}, "structure": {"cell": {"a": 7.544, "c": 17.688}, "sites": [["Pr", "9d", 0.5, 0, 0.5], ["Mn", "3a", 0, 0, 0], ["Mn", "3b", 0, 0, 0.5], ["Sb", "9e", 0.5, 0, 0], ["O", "6c", 0, 0, 0.1133], ["O", "18h", 0.1314, 0.8686, 0.686], ["O", "18h", 0.1477, 0.8523, 0.4422]], "relaxed_in": "r²SCAN+U (U = 1.7 eV on Mn)", "starting_structure": "a calculated one from the Materials Project"}, "ground_state": {"method": "r²SCAN+U", "program": "our DFT code", "energy_above_hull_meV_per_atom": 0, "magnetic_order_without_4f_moments": "ferrimagnetic", "kind_of_order_is_decided_in_this_method": false}, "notes_on_the_results": {"notes": ["The field's k-mesh was a little too coarse. So HSE06's response is corrected by half of the change that PBEsol+U shows from that mesh to a converged one, since HSE06's electronic permittivity changed by about that share in our tests. Uncorrected, the mean electronic permittivity is 3.93.", "The structure's stability wasn't tested in HSE06. In r²SCAN+U a vibration at Γ is imaginary, at 71i cm⁻¹.", "The remaining notes are on the crystal's structure and ground state.", "The magnetic order is undecided, since the lowest states are too close to rank with confidence."]}, "run_times": {"this_property": ["Our DFT code, HSE06 single point (22 atoms, 16 k-points, spin-polarised): 90 s on 16 vCPUs (AMD EPYC).", "Our DFT code, HSE06 DFPT permittivity and Born charges with their ground state (22 atoms, 16 k-points, spin-polarised): 6.9 min on 32 vCPUs (Intel Xeon).", "Our DFT code, PBEsol+U single point, 2 runs (22 atoms, spin-polarised): 30 s (50 k-points) and 80 s (5×5×5 k-mesh) on 4 vCPUs.", "Our DFT code, PBEsol+U single point with band energies (22 atoms, 5×5×5 k-mesh, bands at 33 k-points, spin-polarised): 34 s on 16 vCPUs (Intel Xeon).", "Our DFT code, PBEsol+U single point with band energies (22 atoms, 5×5×5 k-mesh, bands at 4 k-points, spin-polarised): 82 s on 4 vCPUs (Intel Xeon).", "Our DFT code, PBEsol+U DFPT permittivity and Born charges with their ground state, 2 runs (22 atoms, spin-polarised): 54 s (16 k-points) and 3.6 min (80 k-points, 96-point k-mesh for the field's response in a reduced basis) on 16 vCPUs (AMD EPYC).", "Together these used 5.6 vCPU-hours."]}}